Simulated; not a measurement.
{"formula": "Y3O4Br", "space_group": "Cmcm", "property": "point defect", "of": {"defect": "Tb on Y's site", "site": ["Y", "8f", 0, 0.3141, 0.603]}, "method": {"name": "HSE06 supercell at one k-point, with the atoms held where r²SCAN left them after a search in PBEsol, and corrected for its size, with the 4f electrons of Tb held in the core, as many as Tb³⁺ has", "program": "VASP 6.6.1, with our DFT code for the band gap and the permittivities, and pydefect 0.10.1 for the correction", "known_error": "This sort of defect wasn't checked systematically, but donors' levels deeper than 0.1 eV were 0.3 eV from measured ones on average, and anion vacancies' 0.5 eV; any level at which the 4f shell of Tb gains or loses an electron is missing, and so is any charge that needs one."}, "notes": ["An electron that might trap itself beside it wasn't sought.", "The remaining notes are on the crystal's structure and ground state.", "The gap in r²SCAN is typically 20 to 30% too narrow, by our tests."], "caution": "Some of these results are doubtful; see the notes after them.", "structure": {"cell": {"a": 4.064, "b": 11.721, "c": 11.616}, "sites": [["Y", "4c", 0, 0.3819, 0.25], ["Y", "8f", 0, 0.3141, 0.603], ["O", "4c", 0, 0.5666, 0.25], ["O", "4c", 0, 0.809, 0.25], ["O", "8f", 0, 0.27, 0.0896], ["Br", "4a", 0, 0, 0]], "relaxed_in": "r²SCAN", "starting_structure": "a calculated one from the Materials Project"}, "values": {"stable_charges": null, "transition_levels": null}, "ground_state": {"method": "r²SCAN", "program": "our DFT code", "energy_above_hull_meV_per_atom": 0, "magnetic_order": "none"}, "notes_on_the_results": {"notes": ["Charges from +2 to −2 were calculated, in a supercell of 80 atoms whose images lie 11.6 Å apart. There, at one mean-value k-point, away from Γ, VASP relaxed 18 defect structures with PBEsol, and then, with r²SCAN, the best at each charge that the defect held. A relaxation stops, often at its first step in the second functional, once it is predicted to gain under 4 meV more in the first or 8 meV in the second, and that gain is counted. One that runs out of steps may have up to 50 meV left. The size correction (after Kumagai and Oba) uses a static permittivity of 9.4 to 15.0 by axis. Of two sites it is on the one that is lowest at a charge of 0, by 0.01 eV in PBEsol. Its other charges were started only there, and on another site its levels may differ.", "VASP then ran HSE06 on three of the defect's structures and on the perfect cell, with the atoms held. Those are the states that were stable in r²SCAN or might become so, and the hybrid hasn't tested any other charge. The valence-band top is the perfect cell's highest level, moved by r²SCAN's step from its k-point to the true top, and the gap of 5.8 eV is HSE06's by our DFT code.", "Its levels in HSE06 aren't settled, since the study in r²SCAN, with self-interaction taken out, traps a hole on it, and the hybrid binds it less than that study does, and by under 0.6 eV if at all, on a structure from that study.", "Counting from the valence-band top, the study from r²SCAN's energies, in the same gap, has (+1/0) at 0.60 eV. That study's energy at a charge of +1 isn't plain r²SCAN's, whose self-interaction tends to spread a carrier. The trapped hole's energy is taken from its orbital, as calculated in the same structure without that carrier. Not all of that study's levels are settled.", "These further numbers aren't settled. By HSE06's own states, at +1, 0 and −1, (+1/0) lies 0.26 eV above the valence-band top."]}, "run_times": {"this_property": ["Our DFT code, r²SCAN single point (16 atoms, 40 k-points): 7 s on 4 vCPUs (Intel Xeon 6975P-C).", "Our DFT code, HSE06 single point with band energies (16 atoms, 24 k-points, bands at 1 k-point): 62 s on 16 vCPUs (AMD EPYC).", "Our DFT code, r²SCAN single point with band energies (16 atoms, 96 k-points, bands at 4 k-points): 12 s on 4 vCPUs (AMD EPYC).", "Our DFT code, r²SCAN DFPT Γ-point phonons, permittivity and Born charges with their ground state (16 atoms, 40 k-points, further k-points of its own for the field's response): 46 s on 16 vCPUs (AMD EPYC).", "pydefect, finite-size charge corrections, 27 runs: 2 to 5 s each on 4 vCPUs (AMD EPYC), summing to 80 s.", "Its runs, timed or not, include those on the perfect crystal, and the semilocal search for the defect's structures."]}}